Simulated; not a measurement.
{"formula": "BaYMg2Au4", "space_group": "R-3m", "property": "plasma frequency and Fermi velocity", "method": {"name": "r²SCAN", "program": "The DFT code and BoltzTraP2 26.3.1", "known_error": "In our tests on 28 metals, its plasma frequencies missed the measured ones by 13% in the median and were mostly too high, most of all in the magnets Fe and FeSn, at 1.7 and 2.6 times the measured."}, "notes": ["BoltzTraP2 interpolated the bands from 2317 irreducible k-points. The sums over the Fermi surface are at 300 K, without spin–orbit coupling. The plasma frequency is Drude's, unscreened. All electrons are taken to have one mean free path λ, which isn't calculated. Correlations that make electrons heavier are left out."], "values": {"plasma_frequency_eV": 4.34, "rms_fermi_velocity_1e5_m_per_s": 5.77, "resistivity_times_mean_free_path_1e-16_ohm_m2": 16.4, "lowest_plasma_frequency_eV": 2.79, "highest_plasma_frequency_eV": 4.94, "resistivity_times_mean_free_path_along_best_axis_1e-16_ohm_m2": 13.2, "resistivity_times_mean_free_path_along_worst_axis_1e-16_ohm_m2": 32.1}, "structure": {"cell": {"a": 4.695, "c": 30.102}, "sites": [["Ba", "3a", 0, 0, 0], ["Y", "3b", 0, 0, 0.5], ["Mg", "6c", 0, 0, 0.2388], ["Au", "6c", 0, 0, 0.1168], ["Au", "6c", 0, 0, 0.4036]], "relaxed_in": "r²SCAN", "starting_structure": "a calculated one from the Alexandria database"}, "ground_state": {"method": "r²SCAN", "program": "dft", "energy_above_hull_meV_per_atom": 49, "magnetic_order": "none"}, "notes_on_the_results": {"notes": ["The plasma frequency is 4.94 eV in the ab plane and 2.79 along c, with a root mean square of 4.34. On their own k-mesh, these sums have 0.52 states per eV and atom at the Fermi level.", "The resistivity times λ is 13.2 × 10⁻¹⁶ Ω m² in the ab plane and 32.1 along c, with a harmonic mean of 16.4."]}, "run_times": {"this_property": ["r²SCAN single point with band energies (8 atoms, 338 k-points, bands at 50 k-points): 18 s on 4 vCPUs (AMD EPYC).", "r²SCAN single point with band energies, 9 runs (8 atoms, 338 k-points): from 10 s (bands at 132 k-points) to 28 s (bands at 1,158 k-points) on 16 vCPUs (AMD EPYC), summing to 3.2 min.", "BoltzTraP2, band interpolation and Boltzmann transport, 5 runs (8 atoms, 5 bands): from 7 s (50 irreducible k-points) to 45 s (2,317 irreducible k-points) on 4 vCPUs (AMD EPYC), summing to 82 s.", "Together these used 57 vCPU-minutes."]}}